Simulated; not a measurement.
{"formula": "C36H30I2P2Pd", "space_group": "P-1", "property": "orbital make-up of the electronic states", "method": {"name": "r²SCAN+rVV10, with Löwdin's projections of the states", "program": "our DFT code", "known_error": "In our tests on 61 crystals, our DFT code and VASP agreed within 0.05 eV on a centre and 1 point on a share nine times in ten, but another choice of orbitals often changes a share by 10 to 60% of itself, and typically moves a centre by 0.1 eV, or by 0.3 for an early metal's d and 0.7 for a metal's p."}, "notes": ["Our DFT code projects the states on free atoms' orbitals, made orthogonal by Löwdin's method, and our own script averages over energy, so counts and shares are approximate.", "A shell's centre is the mean energy of the middle 80% of its filled states, over all its element's atoms, and its marks are the means around their 10% and 90% points. Its count includes its share of the bonds, so a formally empty shell has one too.", "Energies are from the valence-band top, and states are counted down to −12 eV, or −17 for C 2p, P 3p and I 5p. A shell may have gaps between its marks, so its centre is a mean and needn't be a level. Weight in a distant band can pull a mark far out, and the centre too.", "The shares of the highest filled and the lowest empty state are means over any states that are degenerate with them. Those within 0.3 eV can differ, since a flatter band nearby can outweigh that state.", "The rest of the states lies in shells that aren't named, such as most elements' outer s, or in no orbital, as between the atoms. Most metals' empty p shells aren't projected on, so their neighbours' counts and shares take in part of that weight.", "These states are calculated without spin–orbit coupling, which would split I 5p.", "The remaining notes are on the crystal's structure and ground state.", "In a crystal of molecules, the gap in r²SCAN+rVV10 was typically 35 to 45% narrower than by G₀W₀ in our tests.", "With spin–orbit coupling a gap in r²SCAN+rVV10 is usually too narrow, so it needn't be nearer the real one than the gap without."], "values": {"filled_shells": {"Pd 4d": {"electrons_per_atom": 9.2, "centre_eV": -2.08, "lower_mark_eV": -4.1, "upper_mark_eV": -0.6}, "C 2p": {"electrons_per_atom": 3.1, "centre_eV": null, "lower_mark_eV": null, "upper_mark_eV": -1.4}, "P 3p": {"electrons_per_atom": 2.8, "centre_eV": null, "lower_mark_eV": null, "upper_mark_eV": -1.6}, "H 1s": {"electrons_per_atom": 0.7, "centre_eV": -6.0, "lower_mark_eV": -10.0, "upper_mark_eV": -3.3}, "I 5p": {"electrons_per_atom": 5.4, "centre_eV": -0.95, "lower_mark_eV": -3.1, "upper_mark_eV": 0.0}}, "shares_within_0.3_eV_of_the_valence_band_top_percent": {"I 5p": 74, "Pd 4d": 16, "C 2p": 8, "P 3p": 1, "the rest": 1}, "shares_within_0.3_eV_of_the_conduction_band_bottom_percent": {"I 5p": 32, "Pd 4d": 26, "P 3p": 15, "C 2p": 14, "H 1s": 1, "the rest": 12}, "shares_of_the_highest_filled_state_percent": {"I 5p": 76, "C 2p": 12, "Pd 4d": 11, "the rest": 1}, "shares_of_the_lowest_empty_state_percent": {"I 5p": 32, "Pd 4d": 27, "P 3p": 15, "C 2p": 12, "H 1s": 1, "the rest": 12}}, "structure": {"cell": {"a": 9.355, "b": 9.204, "c": 10.74, "alpha": 70.92, "beta": 87.11, "gamma": 66.23}, "sites": [["Pd", "1a", 0, 0, 0], ["C", "2i", 0.0452, 0.4908, 0.1644], ["C", "2i", 0.0817, 0.8102, 0.3424], ["C", "2i", 0.1112, 0.9516, 0.3275], ["C", "2i", 0.1126, 0.5749, 0.2123], ["C", "2i", 0.1226, 0.6806, 0.4653], ["C", "2i", 0.137, 0.334, 0.1544], ["C", "2i", 0.1792, 0.9648, 0.433], ["C", "2i", 0.1949, 0.2011, 0.766], ["C", "2i", 0.1892, 0.6947, 0.571], ["C", "2i", 0.2172, 0.8372, 0.5548], ["C", "2i", 0.2476, 0.2269, 0.64], ["C", "2i", 0.2734, 0.4967, 0.2527], ["C", "2i", 0.2907, 0.1797, 0.872], ["C", "2i", 0.2968, 0.2569, 0.1944], ["C", "2i", 0.364, 0.3383, 0.245], ["C", "2i", 0.3932, 0.234, 0.6206], ["C", "2i", 0.4339, 0.1916, 0.8519], ["C", "2i", 0.4849, 0.2192, 0.7257], ["P", "2i", -0.0006, 0.794, 0.2007], ["H", "2i", 0.0789, 0.4525, 0.8676], ["H", "2i", 0.0802, 0.0514, 0.2326], ["H", "2i", 0.0809, 0.2743, 0.114], ["H", "2i", 0.1045, 0.5676, 0.478], ["H", "2i", 0.176, 0.241, 0.5569], ["H", "2i", 0.2016, 0.0755, 0.4192], ["H", "2i", 0.2192, 0.5946, 0.6662], ["H", "2i", 0.2529, 0.1529, 0.971], ["H", "2i", 0.2654, 0.8498, 0.6384], ["H", "2i", 0.3288, 0.5603, 0.2887], ["H", "2i", 0.3691, 0.1342, 0.187], ["H", "2i", 0.4341, 0.2526, 0.5227], ["H", "2i", 0.4024, 0.7739, 0.2903], ["H", "2i", 0.4886, 0.2798, 0.2755], ["H", "2i", 0.5058, 0.1788, 0.9342], ["I", "2i", 0.2403, 0.7795, 0.9297]], "relaxed_in": "r²SCAN+rVV10", "starting_structure": "a measured one from the Crystallography Open Database"}, "ground_state": {"method": "r²SCAN+rVV10", "program": "our DFT code", "energy_above_hull_meV_per_atom": 164, "magnetic_order": "none"}, "notes_on_the_results": {"notes": ["Part of C 2p lies far down, among the s bands, which pull its lower mark down to −11.3 eV, and can pull its centre too, which comes out at −5.25 eV, so neither is given as a value.", "Part of P 3p lies far down, among the s bands, which pull its lower mark down to −10.5 eV, and can pull its centre too, which comes out at −4.76 eV, so neither is given as a value."]}, "run_times": {"this_property": ["Our DFT code, r²SCAN+rVV10 single point with density of states (71 atoms, 36 k-points, 294-point k-mesh for the density of states): 7.6 min on 16 vCPUs (Intel Xeon)."]}}